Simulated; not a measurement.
{"formula": "Ta2Fe3Al", "space_group": "P6_3/mmc", "property": "magnetocrystalline anisotropy and orbital moments", "method": {"name": "r²SCAN with spin–orbit coupling, in the projected form, by second variation, summed by tetrahedra, without the spins' canting", "program": "dft", "known_error": "On 20 ferromagnetic metals in our tests, given their measured structures and orders, it had the measured easy direction for 16 and the anisotropy constant within a factor of two for 10, but another order can reverse its sign. r²SCAN has no unique form for spins that can tilt. On 60 random magnets with small cells, in the DFT code but with smearing, older PAW data and coarser k-meshes, the spin–orbit part in its multicollinear form, which we trust less, differed from the projected form's by a median of 21%, and had the other sign for 6."}, "notes": ["With so heavy an element, second variation can be a third off a self-consistent result.", "The anisotropy is for 0 K, and includes the dipolar energy. We haven't tested the orbital moments against measurements.", "The remaining notes are on the crystal's structure and ground state.", "r²SCAN can give a metal moments that are too large, or that the real one lacks, and can choose the wrong order."], "values": {"anisotropy_constant_MJ_per_m3": 5.84, "anisotropy_energy_meV_per_magnetic_atom": 1.0, "easy_axis": "c", "direction_is_clear_of_the_k_point_error": true, "orbital_moments_μB": {"spins along c": {"Ta": 0.006, "Fe": 0.056}, "spins along a": {"Ta": -0.02, "Fe": 0.073}}}, "structure": {"cell": {"a": 4.847, "c": 8.059}, "sites": [["Ta", "4f", "1/3", "2/3", 0.0639], ["Fe", "6h", 0.828, 0.656, 0.25], ["Al", "2a", 0, 0, 0]], "relaxed_in": "r²SCAN", "starting_structure": "a calculated one from the Alexandria database"}, "ground_state": {"method": "r²SCAN", "program": "dft", "energy_above_hull_meV_per_atom": 0, "magnetic_order": "antiferromagnetic"}, "notes_on_the_results": {"notes": ["In the calculated order, spins are parallel out to 4.20 Å, and opposed in all of the Fe–Fe pairs at 4.28 Å and in none at 4.85 Å. The real crystal's pattern can be another.", "Spin–orbit coupling is added to the collinear state by second variation. In r²SCAN the spin moments within atomic spheres are Ta ±0.21, Fe ±2.16 μB.", "The easy axis is c. Spins at right angles to it, along a, cost 1.00 meV per magnetic atom more, so K = 5.84 MJ/m³, to within about 0.42 from the k-points and how they are summed.", "In meV per magnetic atom, the energy along a less that along c is made of +0.93 from spin–orbit coupling in second variation with smearing, +0.14 from removing the smearing and −0.08 from the dipolar fields between the atoms (without a sample's shape). Half the change in each element's spin–orbit energy is Ta +0.60, Fe +0.21, Al +0.00. That splits what two elements cause together equally between them, and would add up to the first part if second order were exact.", "Orbital moments are means over a site's atoms, projected on orthogonalised (Löwdin) atomic orbitals, in second variation, and positive where parallel to the atom's spin.", "The dipolar part is summed over the spin density of the run without spin–orbit coupling. It leaves out each atom's field on itself, taking an atom to be all the points that lie nearest to it.", "In its projected form, r²SCAN sees the spin density only along the direction that is being tested, so a tilt of the spins away from that direction has no exchange field. Symmetry lets the spins cant when they lie along some of these directions. The projected form leaves out the energy of that canting, which can exceed the whole anisotropy, and reverse its sign.", "The finest k-mesh has 8,640 points. The directions' energies are summed on it by tetrahedra, which have no smearing but converge more slowly with the k-mesh. The density, the spin and orbital moments and the elements' shares have a Gaussian smearing of 0.1 eV. The PAW data and the cutoff, of 561 eV, are the defaults of the DFT code."]}, "run_times": {"this_property": ["r²SCAN single point (12 atoms, 320 k-points, spin-polarised): 22 s on 8 vCPUs (Intel Xeon).", "NumPy and SciPy, dipolar sum over the spin density: 5 s on 8 vCPUs (Intel Xeon).", "r²SCAN single point with force-theorem magnetic anisotropy, continued from the converged state, 2 runs (12 atoms, 320 k-points, spin-polarised): 3.3 min (2,560-point k-mesh for the non-self-consistent bands) and 6.2 min (8,640-point k-mesh for the non-self-consistent bands) on 8 vCPUs (Intel Xeon).", "Together these used 79 vCPU-minutes."]}}